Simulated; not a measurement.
{"formula": "Cs2AgBiBr6", "space_group": "Fm-3m", "property": "the optical frequencies, with the atoms that move in each", "method": {"name": "lattice dynamics at Γ, starting from the crystal as relaxed in r²SCAN-L", "program": "VASP 6.6.1", "run_in": "r²SCAN-L", "as_run": ["VASP calculated the vibrations at Γ from displacements in r²SCAN-L, for the relaxed crystal."], "in_general": "The harmonic frequencies at the zone centre of the primitive cell are calculated in the ground state's own method and magnetic order, for a metal or an insulator. They leave out the longitudinal shift, anharmonicity and the rest of the zone, so they can't show that a crystal is stable. Against 15 or more crystals' measurements, r²SCAN's and HSE06's highest frequency was typically 2 or 3% off, more if soft. Our DFT code gives the force constants, or VASP the forces on displaced atoms, from which our own scripts take them. The scripts impose the crystal's symmetry and the acoustic sum rule, and find the modes."}, "notes": ["VASP calculated the vibrations at Γ from displacements in r²SCAN-L, for the relaxed crystal."], "caution": "Some of these results are doubtful; see the notes after them.", "values": {"lowest_optical_vibration_at_Γ_in_cm⁻¹": -17, "highest_vibration_at_Γ_without_the_longitudinal_shift_in_cm⁻¹": 173}, "structure": {"cell": {"a": 11.347}, "sites": [["Cs", "8c", 0.25, 0.25, 0.25], ["Ag", "4a", 0, 0, 0], ["Bi", "4b", 0.5, 0.5, 0.5], ["Br", "24e", 0.2484, 0, 0]], "relaxed_in": "r²SCAN-L", "starting_structure": "a calculated one from the Materials Project"}, "notes_on_the_results": {"notes": ["Optical vibrations at Γ in cm⁻¹, each with the element that has the largest share of its kinetic energy: 17i (×3, 100% Br), 34 (×3, 100% Cs), 34 (×3, 73% Cs), 41 (×3, 100% Br), 51 (×3, 64% Br), 67 (×3, 100% Br), 96 (×3, 57% Ag), 132 (×2, 100% Br), 138 (×3, 69% Br), 173 (100% Br). In a polar crystal these are the transverse frequencies.", "The lowest frequency is too near zero to tell whether the crystal would distort, since for such a vibration a real one under 20 cm⁻¹ can't be told from an imaginary one.", "With an imaginary vibration, no element's frequency in step with its copies is given, nor the root mean square of all."], "on_the_method": {"caveats": ["The lowest frequency is too near zero to tell whether the crystal would distort, since for such a vibration a real one under 20 cm⁻¹ can't be told from an imaginary one."]}}, "run_times": {"this_calculation": ["VASP, r²SCAN-L forces in one displaced cell for Γ phonons, 10 runs (10 atoms, 4×4×4 k-mesh): 2.0 to 3.5 min each on 16 vCPUs, summing to 24 min."]}}